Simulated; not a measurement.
{"formula": "YSi", "space_group": "Cmcm", "property": "phonon-limited electrical resistivity", "method": {"name": "Harmonic phonons and their coupling to the electrons by linear response in r²SCAN, without spin–orbit coupling, and then the Boltzmann equation, whose result our own script scales to the converged plasma energy", "program": "dft", "known_error": "In our tests it gave 0.35 to 1.6 times the measured resistivities of 37 compounds, and typically 0.85 times."}, "notes": ["The mesh of phonons stands for a supercell 12 Å wide. The electrons' smearing of 0.4 eV, with which the phonons were calculated, can hide a weak charge-density wave.", "The resistivity that is given without an axis is the inverse of the conductivity's mean over directions, the mean free path is a mean too, and the plasma energy a root mean square.", "In our tests on 20 superconductors, λ in r²SCAN was typically 1.5 times the value inferred from experiment."], "caution": "Some of these results are doubtful; see the notes after them.", "structure": {"cell": {"a": 4.287, "b": 10.561, "c": 3.84}, "sites": [["Y", "4c", 0, 0.1404, 0.25], ["Si", "4c", 0, 0.4244, 0.25]], "relaxed_in": "r²SCAN", "starting_structure": "a calculated one from the Materials Project"}, "values": {"resistivity_300K_microohm_cm": 24, "resistivity_by_axis_300K_microohm_cm": {"a": 72, "b": 38, "c": 12}, "resistivity_rise_300K_percent_per_K": 0.39, "resistivity_77K_microohm_cm": 2.7, "resistivity_of_8nm_wire_along_best_of_three_axes_300K_microohm_cm": 17, "current_weighted_mean_free_path_300K_nm": 8.3, "drude_lifetime_300K_fs": 14, "electronic_thermal_conductivity_by_wiedemann_franz_300K_W_per_m_K": 31, "plasma_energy_eV": 3.8, "plasma_energy_by_axis_eV": {"a": 2.0, "b": 2.8, "c": 5.5}, "root_mean_square_fermi_speed_1e6_m_per_s": 0.5, "states_of_both_spins_at_fermi_level_per_eV_per_atom": 0.47, "electron_phonon_coupling_lambda": 0.26, "transport_electron_phonon_coupling": 0.31, "phonon_energy_below_which_half_of_the_transport_coupling_lies_meV": 20, "phonon_energy_below_which_half_of_the_resistivity_at_77K_lies_meV": 18}, "measured": ["Measured: resistivity 51 μΩ cm (293 K)."], "ground_state": {"method": "r²SCAN", "program": "dft", "energy_above_hull_meV_per_atom": 0, "magnetic_order": "none"}, "notes_on_the_results": {"notes": ["In μΩ cm, the resistivity is 1207 times the transport coupling, λ_tr, over the square of the plasma energy in eV, times 0.92 for how fully 300 K excites the phonons, and times 0.98 for the rest: the current favours the states that scatter least, and the bands change within kT of the Fermi level. The rise with temperature and the value at 77 K are by Ziman's formula, which at 77 K lay 10 to 80% above the full Boltzmann equation in our tests.", "The wire is a square one along c, the best of three directions at right angles, whose walls scatter every electron diffusely. Wires in other directions may differ: in our two tests on cubic metals, they gave up to 7% more in NiAl, and about twice as much in ReO₃.", "The mean free path isn't scaled to the converged plasma energy, and its convergence with the mesh for the Fermi surface wasn't checked. With an eighth of the points on the mesh for the Fermi surface, the resistivity comes out 1% lower, and changes by up to 5% along single directions, and the wire's differs by 1%. The full mesh's density of states is within 3% of the converged one. The phonons' own mesh wasn't refined. The phonons were calculated directly at none of the wavevectors that would double the primitive cell, so an instability there could be missed."]}, "run_times": {"this_property": ["r²SCAN single point (4 atoms, 120 k-points): 5 s on 4 vCPUs (AMD EPYC).", "r²SCAN relaxation (4 atoms, 448 k-points, 4 steps): 10 s on 4 vCPUs (AMD EPYC).", "r²SCAN relaxation (4 atoms, 2,496 k-points, 4 steps): 8 s on 16 vCPUs (AMD EPYC).", "r²SCAN DFPT electron–phonon coupling with its ground state, Boltzmann resistivity and Eliashberg equations (4 atoms, 9×9×9 k-mesh, 3×3×3 q-mesh, 22×22×22 fine k- and q-mesh): 21 min on 60 vCPUs (Intel Xeon).", "Together these used 21 vCPU-hours."]}}